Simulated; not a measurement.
{"fragment": "Rh(cod)Cp", "formula": "RhC13H17", "abbreviations": {"cod": "1,5-cyclooctadiene, C8H12", "Cp": "cyclopentadienyl, C5H5"}, "face": "Rh(111)", "about": "Part of a network of reactions for the thermal atomic layer deposition of Rh on itself. The slab was cut from the crystal at rev-vdW-DF2's lattice (a = 3.811 Å), and is 6.6 Å thick, with its lowest 50% of atoms held. In rev-vdW-DF2's tests of this slab with Cl, CO and an adatom, a finer k-mesh than the energies' moved an energy of adsorption by up to 0.01 eV (0.6%), a wider cell (where the site was the same) by 0.04 eV (2.1%), and more held layers by 0.06 eV (3.0%), where the percentages are of those energies' mean size. The clean slab has no moment in rev-vdW-DF2, but r²SCAN+rVV10 has a magnetic state that is 3 meV an atom lower, which isn't used.", "method": "Plane-wave PAW DFT. rev-vdW-DF2 made the structures and vibrations, from starts that learned potentials proposed, and r²SCAN+rVV10, optB88-vdW and RPBE are single points on those structures. optB88-vdW is close kin to rev-vdW-DF2, so their agreement shows little, and RPBE has no dispersion, so it binds large fragments too weakly. A star marks what is adsorbed. Each fragment is alone in its cell on a clean face, where a film that grows is crowded and rough. Energies are electronic, with no zero-point energy unless they say so. The slab is Rh100, with its lowest 50 atoms held, in a cell of 1.57 nm² by 27.5 Å, with a dipole correction. Its k-mesh is 2×2 shifted for structures and 3×3 for energies, which are extrapolated from a Gaussian smearing of 0.2 eV. Each energy had a search for lower electronic states. rev-vdW-DF2's also tested for a magnet, and the other methods have spin only where it found one. Free molecules and solids were relaxed in rev-vdW-DF2 too, in cells and meshes of their own, and each method has one cutoff for them and the slab. Atoms count as bonded within 1.22 times the sum of their covalent radii plus 0.1 Å, and hollows of different stacking aren't told apart. Wavenumbers are with the slab held still, so by the reduced mass the stretch of a bond to one of its atoms is too low, by up to about half where that atom is much the lighter.", "search": "The learned potential PET-MAD relaxed 112 starts, which were made by bringing the free molecule down onto the face, so a form that lies behind a barrier isn't among them. It then tried 96 changes to the lowest. Another learned potential relaxed 144 more starts. DFT relaxed 4 of the proposed structures. Its metal stayed off the slab. ", "known_errors": ["Against 9 binding energies of H, O and small molecules on Ru, Rh and Ir, derived from measurements, the mean absolute error was 0.33 eV (29% of the mean size) in rev-vdW-DF2, 0.49 (43%) in r²SCAN+rVV10, 0.33 (29%) in optB88-vdW and 0.29 (25%) in RPBE. In rev-vdW-DF2, all of them were too strong. RPBE's error is mostly that of NH₃ and two alkanes, which it binds too weakly or not at all. In rev-vdW-DF2, 7 differences between them of over 0.2 eV (0.61 on average) were 25% off, and 100% had the right sign. So rev-vdW-DF2 missed our pass mark (0.2 eV and 25%, with differences under 50% off and 85% right in sign). Trends between faces are barely tested. No measured case had a halogen, a precursor or a large ligand, or was on Mo or a compound.", "In all 26 whole reactions that were checked against tabulated enthalpies (of metal halides, carbonyls and RuO₄), all four methods put the way from the gaseous precursor to the film too far uphill, by a mean 1.6 to 1.9 eV a molecule (47% to 57% of the mean size). Their spread doesn't show this error, and how it's shared among the steps is unknown.", "A random 75 early fragments were searched again, about three times as hard and from another seed. In rev-vdW-DF2 that found a state over 0.1 eV lower (3% of a mean formation energy) in 6 of them, by at most 0.8 eV. The larger ones among them had had about 50 to 65 starts on PET-MAD, where later ones have 112."], "adsorption_energy_eV": {"reaction": "Rh(cod)Cp(g) → Rh(cod)(Cp)*", "rev-vdW-DF2": -1.54, "r²SCAN+rVV10": -1.93, "optB88-vdW": -1.51, "RPBE": 0.18, "range": "2.11 eV, 164% of their mean size (0.42 eV without RPBE)", "signs": "differ, but only by RPBE's"}, "formation_energy_eV": {"reaction": "Rh(solid) + 13 CH4(g) → Rh(cod)(Cp)* + 17.5 H2(g)", "rev-vdW-DF2": 12.39, "r²SCAN+rVV10": 13.68, "optB88-vdW": 12.42, "RPBE": 16.02, "range": "3.63 eV, 27% of their mean size (1.29 eV without RPBE)", "signs": "agree"}, "desorption": {"about": "Whole, by detailed balance with an ideal gas, assuming that every collision sticks with no barrier, on 15 sites a nm². It may react sooner. The adsorbate's atoms vibrate harmonically on a rigid slab, with imaginary modes and those under 50 cm⁻¹ raised to that, which understates the entropy of what is loosely bound.", "°C": [200, 300, 400], "rev-vdW-DF2_zero_point_change_on_adsorbing_eV": -0.06, "free_energy_of_adsorption_at_10_Pa_eV": {"rev-vdW-DF2": [-0.19, 0.09, 0.37], "r²SCAN+rVV10": [-0.58, -0.3, -0.02], "optB88-vdW": [-0.15, 0.13, 0.4]}, "log10_rate_constant_per_s": {"rev-vdW-DF2": [1.6, 4.4, 6.3], "r²SCAN+rVV10": [-2.5, 1.0, 3.5], "optB88-vdW": [2.0, 4.8, 6.6], "range": [4.5, 3.8, 3.1]}, "unbound_at_this_structure_or_too_weakly_bound_for_a_rate_in": ["RPBE"]}, "in_rev-vdW-DF2": {"bonded": "C to 1 Rh (×5)", "bonds_to_the_slab_Å": {"C22–Rh(s)": [2.16], "C24–Rh(s)": [2.22], "C26–Rh(s)": [2.26], "C28–Rh(s)": [2.21], "C30–Rh(s)": [2.34]}, "own_bonds_Å": {"Rh1–C2": 2.14, "Rh1–C4": 2.12, "C2–C4": 1.42, "C4–C6": 1.51, "C6–C9": 1.54, "Rh1–C12": 2.13, "C9–C12": 1.52, "Rh1–C14": 2.11, "C12–C14": 1.42, "C14–C16": 1.51, "C2–C19": 1.52, "C16–C19": 1.54, "Rh1–C22": 2.43, "Rh1–C24": 2.39, "C22–C24": 1.48, "Rh1–C26": 2.31, "C24–C26": 1.47, "Rh1–C28": 2.34, "C26–C28": 1.48, "Rh1–C30": 2.28, "C22–C30": 1.48, "C28–C30": 1.47}, "bader_charge_e": 0.15, "bader_charges_e": {"Rh1": 0.48, "C2": -0.08, "C4": -0.07, "C6": 0.06, "C9": 0.05, "C12": -0.08, "C14": -0.08, "C16": 0.06, "C19": 0.06, "C22": -0.12, "C24": -0.14, "C26": -0.17, "C28": -0.14, "C30": -0.17}, "work_function_eV": {"clean": 5.42, "with_it": 3.83}, "d_band_centre_of_the_bonded_atoms_when_clean_eV": -1.77, "largest_move_of_a_slab_atom_Å": 0.16, "wavenumbers_cm-1": "28 34 40 58 79 83 111 148 164 173 191 249 264 294 304 319 332 374 382 446 468 481 502 513 558 672 679 700 738 751 764 772 777 790 808 824 842 848 859 862 878 904 909 943 949 961 968 982 991 991 992 1059 1071 1141 1158 1170 1200 1205 1214 1224 1225 1233 1282 1286 1303 1310 1316 1318 1352 1354 1418 1426 1440 1447 1454 1468 2899 2901 2951 2958 2962 2964 2987 2994 3003 3008 3023 3027 3031 3085 3087 3094 3101", "poses_and_their_eV_above_it_on_the_structures_mesh": [["C to 1 Rh (×5)", 0.0], ["C to 1 Rh (×5)", 0.02], ["H to 1 Rh", 0.32]], "structure_Å": "Rh1 0.00 0.00 4.20; C2 0.56 -1.43 5.69; H3 1.11 -2.22 5.17; C4 -0.85 -1.42 5.52; H5 -1.28 -2.22 4.90; C6 -1.84 -0.75 6.45; H7 -2.00 -1.38 7.35; H8 -2.81 -0.71 5.93; C9 -1.42 0.68 6.83; H10 -2.31 1.27 7.06; H11 -0.81 0.67 7.75; C12 -0.64 1.35 5.71; H13 -1.15 2.18 5.21; C14 0.78 1.34 5.63; H15 1.25 2.18 5.09; C16 1.71 0.64 6.59; H17 2.71 0.62 6.14; H18 1.81 1.21 7.53; C19 1.26 -0.81 6.88; H20 2.14 -1.42 7.14; H21 0.60 -0.85 7.76; C22 1.14 -0.58 2.14; H23 2.03 -1.05 2.59; C24 0.94 0.88 2.19; H25 1.72 1.58 2.50; C26 -0.50 1.16 2.26; H27 -0.96 2.11 2.54; C28 -1.22 -0.13 2.21; H29 -2.26 -0.24 2.52; C30 -0.20 -1.18 2.27; H31 -0.39 -2.24 2.48; Rh(s) 1.62 -0.88 0.05; Rh(s) 0.27 1.49 0.16; Rh(s) -1.12 -0.88 0.14"}, "run_times": ["a search for a fragment's poses with the learned potential PET-MAD (131 atoms): 1,422 s on 16 vCPUs (AMD EPYC).", "relaxations with a learned potential, and not DFT (131 atoms): 30 s on one shared H100.", "rev-vdW-DF2 relaxation of a slab, 5 runs (100 to 131 atoms): 59 to 2,001 s each on 16 vCPUs (AMD EPYC).", "rev-vdW-DF2 single point on a slab, with a search for lower electronic states, 3 runs (100 to 131 atoms): 39 to 1,513 s each on 16 vCPUs (AMD EPYC).", "r²SCAN+rVV10 single point on a slab, with a search for lower electronic states, 2 runs (100 to 131 atoms): 298 to 673 s each on 16 vCPUs (AMD EPYC).", "optB88-vdW single point on a slab, with a search for lower electronic states, 2 runs (100 to 131 atoms): 86 to 227 s each on 16 vCPUs (AMD EPYC).", "RPBE single point on a slab, with a search for lower electronic states, 2 runs (100 to 131 atoms): 68 to 156 s each on 16 vCPUs (AMD EPYC).", "rev-vdW-DF2 force constants of an adsorbate by finite differences in the DFT code, 6 runs (131 atoms): 1,493 to 1,950 s each on 16 vCPUs (AMD EPYC)."]}